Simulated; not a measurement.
{"formula": "NiSi", "space_group": "Pmmn", "property": "Seebeck coefficient against doping and temperature", "of": {"carriers": "electrons"}, "method": {"name": "Boltzmann equation at a constant relaxation time, on r²SCAN's bands with spin–orbit coupling", "program": "The DFT code and BoltzTraP2 26.3.1", "known_error": "In our tests on six undoped semimetals at 300 K, it had the wrong sign in four, and missed the measured coefficients by 9 to 177 μV/K. In later tests with the DFT code on ScAs and WSi₂, whose bands overlap by over 1 eV, it had the right signs, and missed their small coefficients by up to 7 μV/K. Our only test on a doped crystal whose bands overlap by over 0.1 eV in r²SCAN was Cu₃SbSe₄, which is really a semiconductor, and there it missed measured coefficients by up to 340 μV/K."}, "notes": ["Each mass is that of one parabolic band with as many electrons and the same conductivity or Seebeck coefficient. Those are of the electrons alone, and count the undoped crystal's own among them.", "The values without an axis are for grains of all orientations side by side.", "While one sign of carrier conducts, the coefficient depends on how the relaxation time changes with energy, and not on its length. The second set of values has scattering in proportion to the density of states, which in doped crystals missed measurements by more, nearly always falling short, and sometimes had the wrong sign. Among undoped semimetals it had the measured sign in CoSi, NbP, NbAs, TaAs and ScAs, but on r²SCAN's bands not in Fe₂VAl.", "Doping only moves the Fermi level in the static crystal's bands, which is crude at 10²¹ per cm³. Phonon drag and polarons are left out, and whether the crystal can be so doped or so heated isn't calculated.", "The remaining notes are on the crystal's structure and ground state.", "The measured crystal that matches it was made under high pressure, and may be only metastable at normal pressure.", "A real form can lie above another if it is made at high pressure or temperature. DFT can also misrank two forms, as r²SCAN puts rutile above anatase, and hcp Co above bcc."], "caution": "Some of these results are doubtful; see the notes after them.", "structure": {"origin_choice": 2, "cell": {"a": 2.963, "b": 3.272, "c": 4.669}, "sites": [["Ni", "2a", 0.25, 0.25, 0.1569], ["Si", "2a", 0.25, 0.25, 0.6566]], "relaxed_in": "r²SCAN", "starting_structure": "a measured one from the Crystallography Open Database"}, "values": {"seebeck_coefficient_microvolt_per_K": null}, "ground_state": {"method": "r²SCAN", "program": "dft", "energy_above_hull_meV_per_atom": 61, "magnetic_order": "none"}, "notes_on_the_results": {"notes": ["The interpolation misses further points by about 22 meV, which is more than our check allows. So the figures are only a guide, and aren't counted as this crystal's values.", "The undoped crystal's own electrons and holes change the coefficient by 10 μV/K or more up to 10²¹ per cm³ at 300 K, up to 10²¹ at 600 K and up to 10²¹ at 900 K, and the second set's often at heavier doping and lower temperature too. Those values hang on the overlap, and on giving electrons and holes the same relaxation time.", "The bands have an overlap of 2.29 eV, against an overlap of 2.19 eV without spin–orbit coupling. A narrow gap or an overlap can change much with the method, and these results with it.", "Within 0.3 eV of their bottom, the conduction bands have minima at the zone-boundary point k = (0.5, 0.5, 0.5) (one valley, shared by 2 bands) and at a point near k = (0.21, 0.14, 0) (4 valleys, 0.05 eV higher). Here k is in the reciprocal axes of the conventional cell. Valleys with a barrier of under 15 meV between them count as one.", "BoltzTraP2 interpolated the bands from 689 k-points that symmetry leaves distinct, and misses further points in and around the overlap by about 22 meV.", "If the real crystal has a gap, even HSE06 may leave it too narrow or closed, since the structure was relaxed without one, which can move the bonds that set it.", "The undoped values hang on the overlap, and the coefficient above all on the assumption that electrons and holes have the same relaxation time.", "The highest power factor is sought among the dopings of 10¹⁷ to 10²¹ per cm³ that give the coefficient the carriers' own sign, and leave the Fermi level within 0.5 eV of the overlap. At 300, 600 and 900 K it is still rising at one of those limits. At 300, 600 and 900 K its coefficient is under 100 μV/K in size, so the carriers' own conduction of heat would leave a poor thermoelectric.", "The remaining notes are on the crystal's structure and ground state.", "The crystal lies 61 meV per atom above another structure of this formula, a measured one (COD 2300558) in space group Pnma."]}, "run_times": {"this_property": ["r²SCAN+SOC single point with band energies, 3 runs (4 atoms, 1,080 k-points): from 11 s (bands at 156 k-points) to 14 s (bands at 300 k-points) on 16 vCPUs (AMD EPYC), summing to 37 s.", "BoltzTraP2, band interpolation and Boltzmann transport (4 atoms, 6 bands, 689 irreducible k-points): 15 s on 4 vCPUs (AMD EPYC).", "BoltzTraP2, band interpolation and search for valleys (4 atoms, 6 bands, 689 irreducible k-points): 11 s on 4 vCPUs (AMD EPYC).", "Together these used 12 vCPU-minutes."]}}